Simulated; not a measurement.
{"formula": "CrPaSiO6", "space_group": "P-31c", "property": "orbital make-up of the electronic states", "method": {"name": "r²SCAN+U (U = 1 eV on Cr), with Löwdin's projections of the states", "program": "our DFT code", "known_error": "In our tests on eleven compounds of Cr to Ni, VASP's U, which acts on other orbitals than our DFT code's, gave the d states 1 to 9 points more of the valence edge, in one made the lowest empty state another band's, and moved the d states' centre up by up to 0.4 eV and the anion's p down by up to 0.6 in the five where those were compared, while another choice of orbitals often changes a share by 10 to 60% of itself."}, "notes": ["Our DFT code projects the states on free atoms' orbitals, made orthogonal by Löwdin's method, and our own script averages over energy, so counts and shares are approximate.", "A shell's centre is the mean energy of the middle 80% of its filled states, over all its element's atoms, and its marks are the means around their 10% and 90% points. Its count includes its share of the bonds, so a formally empty shell has one too.", "What a shell has below the lowest energy that is counted, as in the 2s bands of N, O and F, is left out, so its count can be short.", "Energies are from the valence-band top, and states are counted down to −12 eV. A shell may have gaps between its marks, so its centre is a mean and needn't be a level. Weight in a distant band can pull a mark far out, and the centre too.", "The U lowers the filled states of the shell that it acts on and raises the empty ones, so these figures depend on its size.", "In reality the 5f states of Pa are much changed by spin–orbit coupling and by correlation, which are left out, so their figures are only a rough guide.", "The shares of the highest filled and the lowest empty state are means over any states that are degenerate with them. Those within 0.3 eV can differ, since a flatter band nearby can outweigh that state.", "The rest of the states lies in shells that aren't named, such as most elements' outer s, or in no orbital, as between the atoms. Most metals' empty p shells aren't projected on, so their neighbours' counts and shares take in part of that weight.", "The d shell of Pa is wide enough to take in part of the neighbours' states, so its weight in the filled states can be too high.", "The remaining notes are on the crystal's structure and ground state.", "Few compounds of Pa have been made, so a missing competing phase is likelier than usual.", "In our tests on oxides, the gap in r²SCAN with a U missed measured ones by 0.5 eV on average, and was about as often too wide as too narrow.", "r²SCAN+U can choose the wrong magnetic order, or give one to a crystal that really has none."], "structure": {"cell": {"a": 5.149, "c": 8.323}, "sites": [["Cr", "2b", 0, 0, 0], ["Pa", "2c", "1/3", "2/3", 0.25], ["Si", "2d", "2/3", "1/3", 0.25], ["O", "12i", 0.0553, 0.365, 0.6285]], "relaxed_in": "r²SCAN+U (U = 1 eV on Cr)", "starting_structure": "a calculated one from the Alexandria database"}, "values": {"filled_shells": {"Cr 3d": {"electrons_per_atom": 4.0, "centre_eV": -2.46, "lower_mark_eV": -5.0, "upper_mark_eV": -0.6}, "Pa 6d": {"electrons_per_atom": 1.5, "centre_eV": -4.27, "lower_mark_eV": -6.5, "upper_mark_eV": -1.4}, "Pa 5f": {"electrons_per_atom": 1.5, "centre_eV": -2.33, "lower_mark_eV": -5.1, "upper_mark_eV": -0.7}, "Si 3p": {"electrons_per_atom": 0.8, "centre_eV": -5.44, "lower_mark_eV": -6.2, "upper_mark_eV": -3.3}, "O 2p": {"electrons_per_atom": 4.8, "centre_eV": -3.11, "lower_mark_eV": -6.0, "upper_mark_eV": -0.8}}, "shares_within_0.3_eV_of_the_valence_band_top_percent": {"O 2p": 75, "Cr 3d": 17, "Pa 5f": 3, "Pa 6d": 1, "the rest": 3}, "shares_within_0.3_eV_of_the_conduction_band_bottom_percent": {"Cr 3d": 57, "Pa 5f": 20, "O 2p": 13, "Pa 6d": 2, "the rest": 8}, "shares_of_the_highest_filled_state_percent": {"O 2p": 71, "Cr 3d": 22, "Pa 5f": 4, "Pa 6d": 1, "the rest": 3}, "shares_of_the_lowest_empty_state_percent": {"Cr 3d": 56, "Pa 5f": 27, "O 2p": 8, "Pa 6d": 1, "the rest": 8}}, "ground_state": {"method": "r²SCAN+U", "program": "our DFT code", "energy_above_hull_meV_per_atom": 321, "magnetic_order": "antiferromagnetic"}, "run_times": {"this_property": ["Our DFT code, r²SCAN+U single point with density of states (18 atoms, 108 k-points, 1,183-point k-mesh for the density of states, spin-polarised): 73 s on 16 vCPUs (Intel Xeon)."]}}